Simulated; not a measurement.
{"formula": "Ti4AgGa5", "space_group": "P4/mmm", "property": "electric field gradients and quadrupole couplings", "method": {"name": "r²SCAN", "program": "dft", "known_error": "In our tests on 74 crystals, 83 quadrupole couplings of various elements lay typically 10% from the measured ones, and within 25% four times in five, though small ones can be far off."}, "notes": ["The gradients are for atoms at rest. Vzz is the tensor's principal value of largest size. A coupling is the size of eQVzz/h, for the isotope's tabulated quadrupole moment Q (Stone, IAEA, INDC(NDS)-0833, 2021). A site's number counts its element's sites in the structure's order."], "caution": "Some of these results are doubtful; see the notes after them.", "structure": {"cell": {"a": 2.819, "c": 19.684}, "sites": [["Ti", "2g", 0, 0, 0.2022], ["Ti", "2g", 0, 0, 0.4003], ["Ag", "1a", 0, 0, 0], ["Ga", "1d", 0.5, 0.5, 0.5], ["Ga", "2h", 0.5, 0.5, 0.1052], ["Ga", "2h", 0.5, 0.5, 0.3016]], "relaxed_in": "r²SCAN", "starting_structure": "a calculated one from the Alexandria database"}, "values": {"sites": {"Ti1": {"Vzz_1e21_V_per_m2": 3.57, "asymmetry": 0.0, "isotope": "49Ti", "quadrupole_coupling_size_MHz": 21.4, "highest_NQR_line_MHz": 4.58}, "Ti2": {"Vzz_1e21_V_per_m2": 3.25, "asymmetry": 0.0, "isotope": "49Ti", "quadrupole_coupling_size_MHz": 19.4, "highest_NQR_line_MHz": 4.15}, "Ag": {"Vzz_1e21_V_per_m2": 2.41, "asymmetry": 0.0}, "Ga1": {"Vzz_1e21_V_per_m2": -8.32, "asymmetry": 0.0, "Vzz_axis": "along c", "isotope": "69Ga", "quadrupole_coupling_size_MHz": 34.4, "highest_NQR_line_MHz": 17.2}, "Ga2": {"Vzz_1e21_V_per_m2": -0.8, "asymmetry": 0.0, "Vzz_axis": "along c", "isotope": "69Ga", "quadrupole_coupling_size_MHz": 3.33, "highest_NQR_line_MHz": 1.66}, "Ga3": {"Vzz_1e21_V_per_m2": -8.18, "asymmetry": 0.0, "Vzz_axis": "along c", "isotope": "69Ga", "quadrupole_coupling_size_MHz": 33.8, "highest_NQR_line_MHz": 16.9}}}, "ground_state": {"method": "r²SCAN", "program": "dft", "energy_above_hull_meV_per_atom": 53, "magnetic_order": "none"}, "notes_on_the_results": {"notes": ["By Löwdin's projections, Ga1's p orbital along the axis of Vzz holds 1.00 electrons, and the two across it 0.77 each on average; Ga2's p orbital along the axis of Vzz holds 0.92 electrons, and the two across it 0.78 each on average; Ga3's p orbital along the axis of Vzz holds 1.00 electrons, and the two across it 0.77 each on average. These counts move charge from anions to cations, so they compare only between sites with like neighbours, and to about 0.03 electron. In our tests such counts followed large changes of a gradient, but not always those of about 10%.", "At Ti1, Ti2 and Ag, a coarser mesh of k-points may change the gradient by up to a quarter, or by 0.04 × 10²¹ V/m² where it is small."]}, "run_times": {"this_property": ["r²SCAN single point with electric field gradients (10 atoms, 2,646 k-points): 30 s on 16 vCPUs (Intel Xeon).", "r²SCAN single point with electric field gradients (10 atoms, 1,156 k-points): 57 s on 4 vCPUs (Intel Xeon).", "r²SCAN single point (10 atoms, 676 k-points): 58 s on 4 vCPUs (Intel Xeon).", "Together these used 16 vCPU-minutes."]}}